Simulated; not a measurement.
{"title": "On fluorinated rutile SnO₂(110), with 9.3 F per nm², one Sn atom takes 3 tfac in exchange for the surface's halide", "sort": "ligand exchange", "process": "A model of a step in thermal atomic layer etching. Materials and reagents are varied systematically, so this pair needn't be a known or workable etch.", "surface": "fluorinated rutile SnO₂(110), with 9.3 F per nm². The reacting atom is one of the top Sn atoms, chosen for its bonds to F. It starts with 5 O and 1 F as neighbours, of which 1 F is terminal.", "notation": "Each energy is that of its equation's right side less the left, so it's negative where energy is released. What isn't in square brackets is a gas. tfac is trifluoroacetylacetonate.", "series": [{"series": "On fluorides and fluorinated surfaces, a metal atom takes 3 tfac in exchange for the surface's halide", "what_changes": "the surface", "here": "fluorinated rutile SnO₂(110), with 9.3 F per nm²"}, {"series": "On fluorinated rutile SnO₂(110), with 9.3 F per nm², one Sn atom takes 3 of an anionic ligand in exchange for the surface's halide", "what_changes": "the ligand", "here": "tfac"}, {"series": "On fluorinated rutile SnO₂(110), with 9.3 F per nm², one Sn atom takes one tfac after another", "what_changes": "their number", "here": 3}], "method": {"slab": "The slab was cut from the bulk crystal, with 4 trilayers, of which the lowest 2 are held. Some of the top layer's O were each exchanged for two F, at places that were sought with the learned potential PET-MAD and ranked in r²SCAN+rVV10. Its back has the same ending, which is held too. For this record DFT relaxed all but the 78 held atoms of the slab's 156 (Sn₄₈O₈₄F₂₄), in a periodic cell of 11.71 by 11.71 Å at 70° (1.29 nm²) that is 35 Å high.", "dft": "Plane-wave PAW DFT in our DFT code, with a cutoff of 570 eV (around which the plane waves fade out), the Γ point alone, Gaussian smearing of 0.02 eV and a dipole correction. Each gas is one molecule in a box, at the same cutoff. Structures were converged on r²SCAN+rVV10's own forces, to 0.03 eV/Å unless a doubt says otherwise, by our optimiser, in which a learned potential only chooses the next point. Each energy is then a single point with a search for lower electronic states, magnetic ones included. The values in HSE06-D3(BJ), rev-vdW-DF2, RPBE and ωB97M-V are such single points on r²SCAN+rVV10's structures, and not those methods' own minima or saddles. RPBE has no dispersion term, so can put a state that dispersion binds, as it does a large adsorbed molecule, far too high.", "search": "Each changed surface was searched with the potential PET-MAD-S 1.6, learned from r²SCAN without spin, with D3(BJ) added, in 432 to 768 relaxations from random starts, short hot dynamics, ligands placed anew and hops of anions. Only forms in which every ligand is whole and bonded to the reacting atom, and no other metal atom has moved by over 1.6 Å, were counted. Those counts include a deeper search, from new starts and with more moves of anions, for the surface with 2 tfac on its Sn atom and 2 F fewer, the surface with 3 tfac on its Sn atom and 3 F fewer and the surface without its Sn atom and 4 F. For the surface with 2 tfac on its Sn atom and 2 F fewer, DFT also relaxed a form that was found from another start. The vacancy was also searched without the limit on moves, which gained 0.1 eV at most. More starts were then made from these states' forms and their relatives' (with other ligands, or more or fewer, on this slab or a like one), and most were first relaxed and ranked with a second learned potential. Such a start led DFT to the given form of [the surface with 2 tfac on its Sn atom and 2 F fewer] and [the surface with 3 tfac on its Sn atom and 3 F fewer]. This record's counts and times leave out that ranking, and the starts that weren't kept. Molecules' shapes and spins were searched with the learned potential OrbMol-v2. DFT relaxed the lowest one or few of each, and its own lowest is given. A lower form may exist."}, "known_errors": ["This sort missed our check against the temperatures at which chlorosilanes and TiCl₄ begin to etch fluoride powders, which tests only an order. Over 17 cases, the energy of an atom's whole removal from one flat face in r²SCAN+rVV10 put 28 of 38 like pairs (74%) in the measured order, where the mark was 75% and chance gives 50%. Those cases rest on seven slabs, and no other ligand or sort of surface was tested.", "A search with twice the effort and another seed led DFT to a form of one of the changed surfaces over 0.1 eV lower in 11 of 46 repeated cases (by up to 1.33 eV). Those repeats were made without any deeper search. On halides, slabs with 1.5 to 2.1 times the atoms changed 12 cases' energies by 0.076 eV on average (2.1% of their mean size), and by at most 0.22. VASP, on the same structures and where it found the same total moments, changed 26 cases' energies by 0.035 eV on average (1.3% of their mean size), and by at most 0.18. A finer k-mesh changed 24 cases' energies by 0.007 eV on average (0.2% of their mean size), and by at most 0.08.", "With two or more ligands on the atom, one search alone can miss a far lower form. ", "Molecules and crystals passed our check of the changes between like cases, against measured or tabulated enthalpies, which include the vibrations that these energies lack. r²SCAN+rVV10's mean errors, with their shares of the enthalpies' mean size, were 0.17 eV (5%) for 19 sublimations of halides, 0.10 eV (9%) for 13 gaseous dimers and adducts, 0.31 eV (33%) for 9 gas reactions that each exchange two to four F for Cl (half of it from InF₃ alone) and 0.33 eV (35%) for 4 reactions that form gaseous acetylacetonates. In the first two groups its values mostly lie above the enthalpies. On r²SCAN+rVV10's structures the four shares were 4, 8, 50 and 52% in HSE06-D3(BJ); 11, 10, 39 and 46% in rev-vdW-DF2; 43, 42, 41 and 53% in RPBE; 4, 5, 35 and 24% in ωB97M-V.", "Energies are electronic ones, extrapolated to no smearing, with no zero-point, thermal or entropy terms and no spin–orbit coupling. They hold for this slab and coverage, and the slab's size wasn't varied for this case.", "These are differences between minima. No barrier was calculated, nor any decomposition of the ligands, and each gas is the one written molecule, though some would condense or form larger ones."], "doubts": ["Binding on this face changes with the number of layers. On the bare slab, split water is bound about 0.1 eV (6%) more weakly than with five or six.", "Some of these results are doubtful; see the notes after them."], "values": [{"quantity": "energy to take up the last ligand from its acid", "definition": "[the surface with 2 tfac on its Sn atom and 2 F fewer] + Htfac → [the surface with 3 tfac on its Sn atom and 3 F fewer] + HF", "eV": {"r²SCAN+rVV10": 0.22, "HSE06-D3(BJ)": 0.2, "rev-vdW-DF2": 0.3, "RPBE": 0.99, "ωB97M-V": 0.05}, "agreement": "The 4 methods with dispersion agree on the sign, and span 0.25 eV, or 114% of r²SCAN+rVV10's value. RPBE, without dispersion, has the same sign as r²SCAN+rVV10."}, {"quantity": "energy for the atom to leave with its ligands", "definition": "[the surface with 3 tfac on its Sn atom and 3 F fewer] → [the surface without its Sn atom and 4 F] + SnF(tfac)₃", "eV": {"r²SCAN+rVV10": 4.64, "HSE06-D3(BJ)": 4.59, "rev-vdW-DF2": 3.58, "RPBE": 0.45, "ωB97M-V": 4.91}, "agreement": "The 4 methods with dispersion agree on the sign, and span 1.33 eV, or 29% of r²SCAN+rVV10's value. RPBE, without dispersion, has the same sign as r²SCAN+rVV10."}, {"quantity": "energy for the atom to leave as its plain halide", "definition": "[the starting surface] → [the surface without its Sn atom and 4 F] + SnF₄", "eV": {"r²SCAN+rVV10": 5.96, "HSE06-D3(BJ)": 5.73, "rev-vdW-DF2": 4.69, "RPBE": 2.67, "ωB97M-V": 5.98}, "agreement": "The 4 methods with dispersion agree on the sign, and span 1.29 eV, or 22% of r²SCAN+rVV10's value. RPBE, without dispersion, has the same sign as r²SCAN+rVV10."}, {"quantity": "energy of the whole removal from this site", "definition": "[the starting surface] + 3 Htfac → [the surface without its Sn atom and 4 F] + SnF(tfac)₃ + 3 HF", "eV": {"r²SCAN+rVV10": 5.51, "HSE06-D3(BJ)": 5.47, "rev-vdW-DF2": 4.59, "RPBE": 3.57, "ωB97M-V": 5.42}, "agreement": "The 4 methods with dispersion agree on the sign, and span 0.92 eV, or 17% of r²SCAN+rVV10's value. RPBE, without dispersion, has the same sign as r²SCAN+rVV10."}], "notes": ["In the search for the surface with 2 tfac on its Sn atom and 2 F fewer, the learned potential met a form 0.75 eV below the given one, in which a ligand was no longer bonded to the reacting atom, and which DFT didn't calculate. That form was passed over, so the state may be metastable.", "With 2 tfac, 2 of the surface's own O have changed site. That state's energy includes this, on which the methods can differ much.", "With 2 tfac, the Sn atom has moved 2.1 Å from its site, and is already partly removed.", "With 3 tfac, 2 of the surface's own O have changed site. That state's energy includes this, on which the methods can differ much.", "With 3 tfac, the Sn atom has moved 6.3 Å from its site, and is already partly removed."], "states": {"about": "All of these are r²SCAN+rVV10's, unless a key names another method. An atom's number is its place in the cell, and a bonded neighbour is any atom within about 1.3 times the sum of the covalent radii. A slab's gap and edges are those of the whole thin slab at its k-points, surface states and underside included, so they aren't the material's own. Where a molecule has no bound empty level, its LUMO is a state of its box. The dipole is the whole cell's, and is positive where its positive end is on top. Numbers differ from state to state. Positions are those of the reacting atom, its ligands and their bonded neighbours, or of the atoms around a vacancy, with the vacuum along +z.", "each": [{"state": "the starting surface", "formula": "Sn₄₈O₈₄F₂₄", "bonded_neighbours_Å": {"Sn139": "F151 1.90, O109 2.09, O123 2.09, O131 2.09, O127 2.09, O121 2.09"}, "bonds_that_tie_it_to_the_surface_Å": {"Sn139": [2.09, 2.09, 2.09, 2.09, 2.09]}, "bader_charges_e": {"Sn139": 2.65}, "gap_eV": {"r²SCAN+rVV10": 2.17, "HSE06-D3(BJ)": 3.29}, "band_edges_from_the_vacuum_eV": {"r²SCAN+rVV10": {"highest_filled": -9.93, "lowest_empty": -7.76}, "HSE06-D3(BJ)": {"highest_filled": -10.93, "lowest_empty": -7.64}}, "dipole_e_Å": -0.01, "positions_Å": "O109 7.16 0.92 16.07; O121 9.24 0.74 18.04; O123 6.62 -1.09 18.04; O127 5.08 1.10 18.04; O131 7.70 2.94 18.04; Sn139 7.16 0.92 18.15; F151 7.16 0.92 20.05"}, {"state": "the surface with 2 tfac on its Sn atom and 2 F fewer", "formula": "Sn₄₈C₁₀H₈O₈₈F₂₈", "other_starts_relaxed_by_dft_lie_higher_by_eV": [0.36, 1.48, 1.52, 1.75], "bonded_neighbours_Å": {"Sn139": "O155 2.03, O121 2.04, O164 2.08, O169 2.09, O131 2.10, O127 2.13"}, "bonds_that_tie_it_to_the_surface_Å": {"Sn139": [2.04, 2.1, 2.13]}, "ligands'_bonds_to_metal_atoms_Å": ["tfac: O155–Sn139 2.03, O164–Sn139 2.08", "tfac: O169–Sn139 2.09, O178–Sn144 2.06"], "rise_from_its_starting_place_Å": 1.61, "bader_charges_e": {"Sn139": 2.62, "O155": -1.19, "O164": -1.21, "O169": -1.24, "O178": -1.26, "sum over the ligands": -1.2}, "gap_eV": {"r²SCAN+rVV10": 1.7, "HSE06-D3(BJ)": 2.36}, "dipole_e_Å": 1.69}, {"state": "the surface with 3 tfac on its Sn atom and 3 F fewer", "formula": "Sn₄₈C₁₅H₁₂O₉₀F₃₀", "other_starts_relaxed_by_dft_lie_higher_by_eV": [1.18, 1.33, 1.34, 1.37], "bonded_neighbours_Å": {"Sn139": "O123 2.01, O168 2.02, O154 2.03, O191 2.04, O182 2.06, F152 2.09"}, "bonds_that_tie_it_to_the_surface_Å": {"Sn139": [2.01, 2.09]}, "ligands'_bonds_to_metal_atoms_Å": ["tfac: O154–Sn139 2.03, O163–Sn140 2.15", "tfac: O168–Sn139 2.02, O177–Sn144 2.09", "tfac: O182–Sn139 2.06, O191–Sn139 2.04"], "rise_from_its_starting_place_Å": 2.99, "bader_charges_e": {"Sn139": 2.71, "O154": -1.25, "O163": -1.22, "O168": -1.24, "O177": -1.24, "O182": -1.2, "O191": -1.22, "sum over the ligands": -1.84}, "gap_eV": {"r²SCAN+rVV10": 1.8, "HSE06-D3(BJ)": 2.6}, "band_edges_from_the_vacuum_eV": {"r²SCAN+rVV10": {"highest_filled": -6.81, "lowest_empty": -5.02}, "HSE06-D3(BJ)": {"highest_filled": -7.45, "lowest_empty": -4.85}}, "dipole_e_Å": 1.97, "positions_Å": "O123 6.60 -3.82 19.39; Sn139 7.13 -4.66 21.14; Sn140 4.48 -0.79 18.17; Sn144 5.64 -8.17 18.07; F152 8.21 -6.11 20.11; O154 5.98 -3.19 21.95; C155 5.87 -2.22 22.76; C156 6.59 -2.32 24.12; F157 5.72 -2.48 25.12; F158 7.44 -3.35 24.14; F159 7.29 -1.20 24.37; C160 5.09 -1.11 22.56; C161 4.43 -0.76 21.35; C162 3.33 0.23 21.42; O163 4.80 -1.25 20.24; H164 4.91 -0.47 23.42; H165 3.04 0.45 22.45; H166 2.48 -0.15 20.87; H167 3.65 1.16 20.93; O168 5.59 -5.95 21.18; C169 4.72 -6.48 21.97; C170 4.12 -5.56 23.03; F171 3.22 -6.18 23.81; F172 5.09 -5.09 23.84; F173 3.51 -4.51 22.46; C174 4.24 -7.76 21.87; C175 4.66 -8.68 20.87; C176 3.88 -9.93 20.67; O177 5.67 -8.43 20.14; H178 3.45 -8.06 22.53; H179 3.23 -9.79 19.79; H180 3.24 -10.15 21.53; H181 4.52 -10.78 20.45; O182 7.83 -5.76 22.73; C183 9.07 -5.77 23.08; C184 9.39 -7.00 23.93; F185 9.22 -8.11 23.20; F186 8.56 -7.08 24.98; F187 10.65 -7.00 24.39; C188 10.05 -4.86 22.81; C189 9.84 -3.68 22.05; C190 10.87 -2.63 22.00; O191 8.74 -3.44 21.43; H192 11.04 -5.02 23.21; H193 10.55 -1.82 21.35; H194 11.05 -2.25 23.02; H195 11.81 -3.04 21.63"}, {"state": "Htfac", "formula": "C₅H₅O₂F₃", "bonded_neighbours_Å": {"H1": "O11 1.02"}, "bader_charges_e": {"H1": 0.65, "O11": -1.19}}, {"state": "HF", "formula": "HF", "bonded_neighbours_Å": {"H1": "F2 0.92"}, "bader_charges_e": {"H1": 0.72, "F2": -0.72}}, {"state": "the surface without its Sn atom and 4 F", "formula": "Sn₄₇O₈₄F₂₀", "other_starts_relaxed_by_dft_lie_higher_by_eV": [0.21, 0.46], "bonded_neighbours_Å": {"O109": "Sn85 1.97, Sn90 1.98", "O121": "Sn135 1.94, Sn143 1.95", "O131": "Sn136 1.94, Sn143 1.95", "O123": "Sn139 1.95, Sn133 1.95", "O127": "Sn139 1.95, Sn134 1.95", "Sn139": "O123 1.95, O127 1.95, O110 2.01, O126 2.16, O129 2.16", "Sn143": "O131 1.95, O121 1.95, O111 2.01, O122 2.11, O132 2.11", "Sn133": "O123 1.95, O128 2.04, O117 2.05, O115 2.06, F144 2.09, F149 2.15"}, "gap_eV": {"r²SCAN+rVV10": 1.68, "HSE06-D3(BJ)": 2.74}, "dipole_e_Å": 1.01, "positions_Å": "O109 7.17 0.92 16.01; O121 9.44 0.78 18.42; O123 6.51 -1.29 18.44; O127 4.86 1.07 18.44; O131 7.81 3.11 18.42; Sn133 7.75 -2.73 18.02; Sn139 4.66 -0.83 18.03; Sn143 9.67 2.67 18.02"}, {"state": "SnF(tfac)₃", "formula": "SnC₁₅H₁₂O₆F₁₀", "other_starts_relaxed_by_dft_lie_higher_by_eV": [0.04], "bonded_neighbours_Å": {"Sn1": "F2 1.91, O17 2.08, O12 2.13, O40 2.15, O3 2.16, O31 2.16, O26 2.17"}, "bader_charges_e": {"Sn1": 2.71, "F2": -0.72, "O3": -1.2, "O12": -1.21, "O17": -1.21, "O26": -1.19, "O31": -1.21, "O40": -1.21}, "homo_lumo_gap_eV": {"r²SCAN+rVV10": 3.55, "HSE06-D3(BJ)": 4.41}, "positions_Å": "Sn1 11.62 11.27 11.29; F2 12.67 10.95 12.85; O3 11.10 13.17 12.18; C4 9.98 13.75 12.07; C5 10.10 15.27 12.26; F6 10.61 15.56 13.46; F7 10.91 15.79 11.32; F8 8.92 15.90 12.15; C9 8.75 13.18 11.82; C10 8.61 11.79 11.75; C11 7.25 11.18 11.59; O12 9.57 10.96 11.82; H13 7.88 13.81 11.75; H14 7.18 10.78 10.57; H15 7.15 10.33 12.27; H16 6.45 11.90 11.75; O17 10.65 11.84 9.54; C18 11.09 12.68 8.67; C19 10.11 12.80 7.50; F20 10.51 13.68 6.57; F21 8.91 13.19 7.94; F22 9.96 11.61 6.90; C23 12.23 13.43 8.68; C24 13.21 13.42 9.72; C25 14.43 14.27 9.56; O26 13.13 12.72 10.76; H27 12.40 14.09 7.84; H28 15.18 13.68 9.03; H29 14.83 14.52 10.54; H30 14.23 15.17 8.98; O31 12.96 10.39 9.83; C32 13.61 9.31 9.97; C33 14.85 9.25 9.08; F34 14.50 9.29 7.79; F35 15.64 10.32 9.32; F36 15.59 8.15 9.28; C37 13.28 8.24 10.78; C38 12.06 8.21 11.47; C39 11.67 6.99 12.24; O40 11.22 9.16 11.47; H41 13.94 7.38 10.81; H42 11.74 7.23 13.31; H43 10.62 6.75 12.04; H44 12.30 6.13 12.02"}, {"state": "SnF₄", "formula": "SnF₄", "bonded_neighbours_Å": {"Sn1": "F5 1.88, F4 1.88, F2 1.88, F3 1.88"}, "bader_charges_e": {"Sn1": 2.72, "F5": -0.68}}]}, "notes_on_the_results": {"doubts": ["In the surface with 3 tfac on its Sn atom and 3 F fewer the ligands come within 3.0 Å of their periodic images, so its energy is that of a crowded layer."]}, "run_times": ["r²SCAN+rVV10 relaxation in our DFT code, with the learned potential PET-MAD choosing the steps, 17 runs (151 to 195 atoms): 72 to 671 s each on 16 vCPUs (AMD EPYC, AMD EPYC 9755, Intel Xeon, Intel Xeon 6975P-C).", "r²SCAN+rVV10 single point in our DFT code, with a search for lower electronic states, 17 runs (151 to 195 atoms): 98 to 365 s each on 16 vCPUs (AMD EPYC, AMD EPYC 9755, Intel Xeon 6975P-C).", "search for low forms with the learned potential PET-MAD and D3(BJ), 9 runs (151 to 195 atoms): 2,344 to 8,446 s each on 16 vCPUs (AMD EPYC, Intel Xeon).", "search for low forms with the learned potential PET-MAD and D3(BJ) (156 atoms): 2,001 s on 32 vCPUs (Intel Xeon).", "rev-vdW-DF2 single point in our DFT code, with a search for lower electronic states, 5 runs (151 to 195 atoms): 67 to 215 s each on 16 vCPUs (AMD EPYC, AMD EPYC 9755, Intel Xeon).", "RPBE single point in our DFT code, with a search for lower electronic states, 5 runs (151 to 195 atoms): 55 to 191 s each on 16 vCPUs (AMD EPYC, AMD EPYC 9755, Intel Xeon).", "HSE06-D3(BJ) single point in our DFT code, with a search for lower electronic states (156 atoms): 15 s on one H200.", "ωB97M-V single point in our DFT code, with a search for lower electronic states (156 atoms): 35 s on one H200.", "HSE06-D3(BJ) single point in our DFT code, with a search for lower electronic states, 2 runs (182 to 195 atoms): 23 to 31 s each on one H100.", "ωB97M-V single point in our DFT code, with a search for lower electronic states, 2 runs (182 to 195 atoms): 51 to 52 s each on one H100.", "search for a molecule's low forms with the learned potential OrbMol-v2, 4 runs (2 to 44 atoms): 13 to 487 s each on 8 vCPUs (AMD EPYC).", "r²SCAN+rVV10 relaxation of a molecule in our DFT code, with the learned potential OrbMol-v2 choosing the steps, 5 runs (2 to 44 atoms): 12 to 181 s each on 16 vCPUs (AMD EPYC, Intel Xeon).", "r²SCAN+rVV10 single point of a molecule in our DFT code, with a search for lower electronic states, 3 runs (15 to 44 atoms): 43 to 165 s each on 16 vCPUs (AMD EPYC, Intel Xeon).", "rev-vdW-DF2 single point of a molecule in our DFT code, with a search for lower electronic states, 2 runs (15 to 44 atoms): 20 to 59 s each on 16 vCPUs (AMD EPYC).", "RPBE single point of a molecule in our DFT code, with a search for lower electronic states, 2 runs (15 to 44 atoms): 10 to 67 s each on 16 vCPUs (AMD EPYC, Intel Xeon).", "HSE06-D3(BJ) single point of a molecule in our DFT code, with a search for lower electronic states, 2 runs (5 to 15 atoms): 10 to 19 s each on one H200.", "ωB97M-V single point of a molecule in our DFT code, with a search for lower electronic states, 2 runs (5 to 15 atoms): 13 to 22 s each on one H200.", "r²SCAN+rVV10 single point of a molecule in our DFT code, with a search for lower electronic states, 2 runs (2 to 5 atoms): 32 to 35 s each on 8 vCPUs (AMD EPYC).", "rev-vdW-DF2 single point of a molecule in our DFT code, with a search for lower electronic states, 2 runs (2 to 5 atoms): 18 to 20 s each on 8 vCPUs (AMD EPYC).", "RPBE single point of a molecule in our DFT code, with a search for lower electronic states, 2 runs (2 to 5 atoms): 9 to 10 s each on 8 vCPUs (AMD EPYC).", "HSE06-D3(BJ) single point of a molecule in our DFT code, with a search for lower electronic states (2 atoms): 19 s on 8 vCPUs (AMD EPYC).", "ωB97M-V single point of a molecule in our DFT code, with a search for lower electronic states (2 atoms): 66 s on 8 vCPUs (AMD EPYC).", "HSE06-D3(BJ) single point in our DFT code, with a search for lower electronic states, 2 runs (151 atoms): 732 to 964 s each on 16 vCPUs (AMD EPYC, Intel Xeon).", "ωB97M-V single point in our DFT code, with a search for lower electronic states, 2 runs (151 atoms): 1,204 to 1,850 s each on 16 vCPUs (AMD EPYC, Intel Xeon).", "HSE06-D3(BJ) single point of a molecule in our DFT code, with a search for lower electronic states (44 atoms): 16 s on one H100.", "ωB97M-V single point of a molecule in our DFT code, with a search for lower electronic states (44 atoms): 45 s on one H100."]}